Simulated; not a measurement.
{"material": "amorphous Zr₇₄Ir₂₆", "nominal_atomic_percent": {"Ir": 26.0, "Zr": 74.0}, "how_its_cells_were_made": "The learned potential PET-MAD-S 1.6 cooled 6 melts of about 100 atoms (starting temperature 2200 to 2400 K) at 17 to 19 K/ps, with its pressure corrected to DFT's, to 45% of their starting temperature, and then to 300 K in a few ps. VASP, in r²SCAN at one k-point, without spin, then relaxed each glass's atoms and volume at 0 K. So fast a quench leaves more disorder than a real glass has, and the composition may really crystallise or unmix.", "cell": "Number 3 of 6. One cell's values scatter about the glass's.", "atoms_in_the_cell": {"Ir": 26, "Zr": 74}, "structure": {"method": "A learned potential's quench, relaxed in r²SCAN by VASP.", "cubic_cell_side_angstrom": 12.787, "positions_angstrom": {"Ir": [[2.29, 8.62, 0.38], [4.86, 7.41, 8.66], [8.92, 1.32, 11.71], [1.59, 7.14, 4.31], [9.83, 9.55, 8.76], [2.96, 10.76, 5.2], [11.61, 10.18, 3.5], [3.55, 3.96, 6.14], [5.47, 4.33, 2.56], [2.53, 1.25, 1.52], [4.48, 3.3, 10.94], [11.11, 0.56, 0.83], [0.86, 4.68, 12.49], [9.45, 5.98, 3.83], [2.19, 11.37, 0.92], [9.86, 3.15, 0.83], [5.82, 12.48, 7.92], [8.32, 1.76, 4.44], [7.32, 11.15, 2.27], [11.13, 5.7, 6.46], [6.38, 8.35, 6.23], [0.24, 1.61, 4.57], [0.98, 5.62, 9.76], [1.99, 11.31, 8.11], [7.96, 6.89, 11.38], [7.59, 3.67, 8.24]], "Zr": [[1.1, 9.23, 6.36], [9.73, 2.0, 9.23], [9.18, 5.79, 8.98], [8.99, 4.14, 5.89], [0.52, 7.87, 11.41], [9.9, 10.83, 1.36], [10.5, 12.19, 7.74], [10.7, 12.14, 11.15], [4.44, 10.17, 7.36], [2.26, 8.14, 8.89], [12.64, 10.4, 0.12], [3.29, 0.47, 9.23], [5.53, 1.43, 2.32], [1.26, 6.39, 1.68], [5.27, 9.48, 4.04], [2.76, 2.32, 3.92], [8.94, 7.38, 6.33], [11.75, 7.42, 4.47], [11.49, 8.12, 1.42], [3.37, 5.17, 8.58], [7.88, 1.09, 7.0], [3.88, 0.41, 6.14], [6.62, 12.34, 4.5], [11.17, 1.85, 6.45], [5.41, 10.98, 10.22], [4.65, 10.42, 0.6], [6.64, 1.5, 10.13], [8.63, 9.21, 3.88], [4.13, 7.38, 1.83], [11.61, 2.58, 11.57], [7.34, 8.41, 8.94], [0.06, 0.77, 9.06], [11.32, 5.67, 11.42], [6.08, 5.72, 0.35], [10.84, 9.81, 6.2], [1.91, 3.01, 10.6], [0.12, 12.48, 2.57], [6.95, 12.37, 12.58], [4.07, 0.7, 12.23], [0.79, 0.43, 12.12], [10.01, 12.19, 4.44], [3.38, 3.68, 0.77], [11.29, 5.13, 1.96], [0.47, 12.12, 5.89], [1.13, 5.99, 6.69], [11.99, 4.15, 8.52], [6.27, 5.66, 6.97], [1.6, 9.51, 3.01], [7.77, 10.58, 6.68], [8.1, 3.91, 2.65], [11.74, 7.46, 8.46], [0.4, 2.83, 1.55], [0.16, 4.3, 4.55], [3.09, 6.02, 11.59], [5.06, 2.71, 8.01], [2.44, 10.66, 10.93], [4.95, 8.2, 11.31], [7.73, 9.65, 11.72], [6.46, 2.71, 0.08], [10.76, 2.36, 3.32], [12.54, 10.33, 9.29], [10.32, 8.59, 11.23], [1.65, 2.47, 7.13], [5.94, 3.14, 4.96], [8.96, 6.55, 1.06], [3.43, 5.29, 3.91], [6.12, 5.27, 10.08], [3.67, 12.08, 3.09], [6.84, 8.6, 1.45], [6.69, 6.53, 3.85], [3.69, 7.49, 6.02], [8.28, 11.74, 9.54], [8.53, 0.85, 1.9], [8.63, 4.11, 11.46]]}}, "density": {"method": "The volume that VASP's r²SCAN gave after the learned potential's quench.", "known_error": "Against 31 measured amorphous metals it was 3% high on average, and its root-mean-square error in a change was 9%.", "g_per_cm3": 9.33}, "resistivity": {"method": "Calculated by the Kubo–Greenwood formula, in r²SCAN without spin, by our plane-wave PAW DFT code, at 500 eV on a shifted 3×3×3 mesh. The formula's delta function is broadened to a half-width of 0.1 eV at 1/e of its height. The conductivity is averaged over the axes. The structure is VASP's relaxed one, with no thermal motion, so the temperature enters only by the Fermi function. Spin–orbit coupling, localisation beyond the cell, and a real sample's impurities, voids and surfaces are left out.", "known_error": "It narrowly missed our bar on 93 measured amorphous metals with under 40% of Mn, Fe and Co. It was about 10% low on average, and the root-mean-square error of the logarithm was 26% (32% among films), against 53% for one constant. By a split made afterwards, the 71 that are based on transition metals give 21% against 28%, with 83% of clearly different pairs in the right order, where our bar is 85%. All ten that measure over 300 µΩ cm came out at 0.4 to 0.7 of that. Only one of the 93 held nitrogen, and none was a boride or phosphide of an early transition metal.", "at_300_k_microohm_cm": 157.0, "at_other_broadenings_microohm_cm": {"0.05 eV": 165.0, "0.2 eV": 153.0, "0.4 eV": 149.0}, "notes_on_the_results": {"cautions": ["Among the checked alloys that were calculated at 100 to 200 µΩ cm, one constant did as well as this method (22%), so a small difference from another such alloy may not be real."]}}, "density_of_states": {"method": "Our sums over the same levels, in r²SCAN without spin, by our plane-wave PAW DFT code, each broadened by exp(−x²/s²) with s = 0.15 eV, and counting both spins.", "known_error": "It wasn't checked against measurements. A measured Sommerfeld coefficient is larger than the bare one, by the electrons' coupling to vibrations and spins.", "at_the_fermi_level_per_ev_and_atom": 0.96}, "run_times": ["r²SCAN ground state and Kubo–Greenwood sums in our DFT code (100 atoms): 411 s on 16 vCPUs (AMD EPYC)."]}